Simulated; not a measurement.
{"formula": "Cs2SnTe4", "space_group": "Pnma", "property": "Bader charges", "method": {"name": "r²SCAN+rVV10, with Bader's analysis of the density", "program": "our DFT code", "known_error": "In our tests on over 100 crystals, our DFT code's and VASP's mean charges of an element differed by 0.01 e in the median, and by about 0.3 e at most, in perchlorates, where our DFT code's match a calculation with all the electrons."}, "notes": ["Sites are numbered by element in the order of the structure's list, and are given only where an element's atoms differ by 0.05 e or more.", "A Bader charge is not an oxidation state: in a salt it's usually smaller, and in an alloy it also counts how the atoms share the space.", "Our own script averages the atoms' charges, and gives any maximum of the density on a bond between two like atoms of a non-metal or metalloid to those atoms.", "The values leave out spin–orbit coupling.", "The remaining notes are on the crystal's structure and ground state.", "Without spin–orbit coupling, a narrow gap in r²SCAN+rVV10 of a compound of Sb, Te, Hg or Tl can be too wide as well as too narrow."], "structure": {"cell": {"a": 12.581, "b": 11.889, "c": 7.771}, "sites": [["Cs", "8d", 0.1434, 0.055, 0.1028], ["Sn", "4c", 0.4372, 0.25, 0.9989], ["Te", "4c", 0.2747, 0.25, 0.7596], ["Te", "4c", 0.3777, 0.25, 0.3372], ["Te", "8d", 0.0732, 0.0695, 0.5897]], "relaxed_in": "r²SCAN+rVV10", "starting_structure": "a calculated one from the Materials Project"}, "values": {"mean_charges_e": {"Cs": 0.77, "Sn": 0.72, "Te": -0.57}, "charges_of_unlike_sites_e": {"Te1": -0.72, "Te2": -0.71, "Te3": -0.42}, "mean_basin_volumes_Å3": {"Cs": 39.8, "Sn": 25.3, "Te": 46.4}}, "ground_state": {"method": "r²SCAN+rVV10", "program": "our DFT code", "energy_above_hull_meV_per_atom": 0, "magnetic_order": "none"}, "run_times": {"this_property": ["Our DFT code, r²SCAN+rVV10 single point with Bader charges (28 atoms, 54 k-points): 46 s on 16 vCPUs (AMD EPYC)."]}}